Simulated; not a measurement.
{"step": "cyclo[CH2CH2CH2CHCH]* → cyclo[CH2CH2CHCHCH]* + H*", "face": "NiSi(111)", "about": "Part of a network of reactions for the thermal atomic layer deposition of NiSi on itself. The slab was cut from the crystal at rev-vdW-DF2's lattice (a = 5.156, b = 3.364, c = 5.600 Å), and is 8.2 Å thick, with its lowest 57% of atoms held and Ni and Si outermost. In rev-vdW-DF2 it had the lowest surface energy, by only 1 to 3%, of 39 endings of 9 low-index faces that aren't polar, each in its smallest cell, at chemical potentials midway between those of the film's equilibria with its two neighbouring solids. In rev-vdW-DF2's tests of this slab with Cl, CO and an adatom, a finer k-mesh than the energies' moved an energy of adsorption by up to 0.01 eV (0.8%), a wider cell (where the site was the same) by 0.009 eV (0.7%), and more held layers by 0.03 eV (2.3%), where the percentages are of those energies' mean size.", "method": "Plane-wave PAW DFT in our DFT code. rev-vdW-DF2 made the structures and vibrations, from starts that learned potentials proposed, and r²SCAN+rVV10, optB88-vdW and RPBE are single points on those structures. optB88-vdW is close kin to rev-vdW-DF2, so their agreement shows little, and RPBE has no dispersion, so it binds large fragments too weakly. A star marks what is adsorbed. Each fragment is alone in its cell on a clean face, where a film that grows is crowded and rough. Energies are electronic, with no zero-point energy unless they say so. The slab is Ni42Si48, with its lowest 51 atoms held, in a cell of 1.16 nm² by 25 Å, with a dipole correction. Its k-mesh is 2×2 shifted for structures and 3×3 shifted for energies, which are extrapolated from a Gaussian smearing of 0.2 eV. Each energy had a search for lower electronic states. rev-vdW-DF2's also tested for a magnet, and the other methods have spin only where it found one. Wavenumbers are with the slab held still, so by the reduced mass the stretch of a bond to one of its atoms is too low, by up to about half where that atom is much the lighter. Reactants and products are each at their lowest found, and apart, from runs that aren't among those timed here. Free molecules and solids were relaxed in rev-vdW-DF2 too, in cells and meshes of their own, and each method has one cutoff for them and the slab. Atoms count as bonded within 1.22 times the sum of their covalent radii plus 0.1 Å, and hollows of different stacking aren't told apart.", "search": "The learned potential PET-MAD began 18 scans and 40 guesses with the bonds half made, and refined the lowest, which it also tried at 24 other places. Another learned potential climbed from 32 copies of the lowest tops. DFT tried 3 of the lowest paths, and a lower one may exist. Moves between sites and conformers are taken to be faster than the step. One calculator jumped between all these structures, which is the likely cause of any warning on its trajectory's energy.", "known_errors": ["Against 15 barriers of small molecules on Ru, Rh, Ir and NiAl, derived from measurements (three are those of functionals that match molecular beams, one of them RPBE), the mean absolute error was 0.41 eV (46% of the mean size) in rev-vdW-DF2, 0.50 (55%) in r²SCAN+rVV10, 0.35 (39%) in optB88-vdW and 0.16 (18%) in RPBE. On average rev-vdW-DF2 put the 7 from the gas 0.56 eV (77%) too low, the 5 splittings on the surface 0.29 eV (31%) too low and the 3 recombinations 0.28 eV (22%) too high. In rev-vdW-DF2, 29 differences between them of over 0.2 eV (0.87 on average) were 58% off, and 86% had the right sign. So rev-vdW-DF2 missed our pass mark (0.2 eV and 25%, with differences under 50% off and 85% right in sign). RPBE met it. Trends between faces are barely tested. No measured case had a halogen, a precursor or a large ligand, or was on Mo or a silicide.", "A random 162 steps were searched again on PET-MAD alone, about three times as hard and from another seed. In rev-vdW-DF2 its top was over 0.1 eV lower (about 14% of a typical barrier) in 24, and that much higher in 11. Only 10 of the lower ones were converged saddles that lead to the products, and those were at most 0.5 eV lower.", "As a test of the program alone, VASP made r²SCAN+rVV10 single points on the same structures for 1099 steps of smaller fragments without spin. Its barriers differed from our DFT code's by a mean 0.004 eV (0.6% of their mean size), and by at most 0.03."], "outcome": "The top is a saddle that was converged on DFT's forces, with a negative curvature along its mode. DFT relaxations from its two sides gave the structures before and after it. Those could stop at 0.05 eV/Å, so either may be a shelf and no true minimum.", "top_above_the_reactants_eV": {"rev-vdW-DF2": 1.17, "r²SCAN+rVV10": 1.24, "optB88-vdW": 1.2, "RPBE": 1.25, "range": "0.08 eV, 7% of their mean size (0.07 eV without RPBE)"}, "top_above_the_free_molecule_eV": {"rev-vdW-DF2": -0.57, "r²SCAN+rVV10": -0.72, "optB88-vdW": -0.55, "RPBE": 0.51, "range": "1.23 eV, 209% of their mean size (0.17 eV without RPBE)", "signs": "differ, but only by RPBE's"}, "reaction_energy_eV": {"rev-vdW-DF2": -0.59, "r²SCAN+rVV10": -0.77, "optB88-vdW": -0.57, "RPBE": -0.41, "range": "0.36 eV, 62% of their mean size (0.20 eV without RPBE)", "signs": "agree"}, "rates": {"about": "By transition-state theory, at kT/h over the highest in free energy of the top and the two sides, with no tunnelling, diffusion or count of equivalent paths. Where two fragments meet, a constant is per site, and is to be multiplied by both coverages. The adsorbate's atoms vibrate harmonically on a rigid slab, with imaginary modes and those under 50 cm⁻¹ raised to that, which understates the entropy of what is loosely bound.", "°C": [200, 300, 400], "forward": {"rev-vdW-DF2_zero_point_change_to_the_top_eV": -0.19, "rev-vdW-DF2_prefactor_over_the_top_at_300_°C_per_s": "1.4e+13", "log10_rate_constant_per_s": {"rev-vdW-DF2": [2.7, 4.6, 6.0], "r²SCAN+rVV10": [1.9, 3.9, 5.4], "optB88-vdW": [2.3, 4.3, 5.7], "RPBE": [1.8, 3.8, 5.3], "range": [0.9, 0.8, 0.7], "range_without_RPBE": [0.8, 0.7, 0.6]}}, "backward": {"rev-vdW-DF2_zero_point_change_to_the_top_eV": -0.08, "rev-vdW-DF2_prefactor_over_the_top_at_300_°C_per_s": "3.4e+13", "log10_rate_constant_per_s": {"rev-vdW-DF2": [-4.4, -1.2, 1.0], "r²SCAN+rVV10": [-7.1, -3.4, -0.8], "optB88-vdW": [-4.5, -1.3, 1.0], "RPBE": [-3.4, -0.4, 1.7], "range": [3.7, 3.0, 2.5], "range_without_RPBE": [2.7, 2.2, 1.8]}}, "from_the_gas": {"about": "Of an ideal gas that is trapped at every collision, and then either leaves or takes this step, on 15 sites a nm².", "collisions_per_site_and_s_at_10_Pa": [9800.0, 8900.0, 8200.0], "log10_chance_per_collision": {"rev-vdW-DF2": [0.0, 0.0, -0.2], "r²SCAN+rVV10": [0.0, 0.0, 0.0], "optB88-vdW": [0.0, 0.0, -0.2], "RPBE": [-9.3, -8.4, -7.8], "range": [9.3, 8.4, 7.8], "range_without_RPBE": [0.0, 0.0, 0.2]}}}, "in_rev-vdW-DF2": {"apart": {"cyclo[CH2CH2CH2CHCH]*": "C to 1 Si (×2)", "cyclo[CH2CH2CHCHCH]*": "C to 1 Si (×3)", "H*": "H to 1 Si"}, "along_the_path": {"before": {"eV_against_the_top_on_the_structures_mesh": -1.15, "parting_C5–H6_Å": 1.1, "bonded": "C to 1 Si (×2)"}, "top": {"eV_against_the_top_on_the_structures_mesh": 0.0, "parting_C5–H6_Å": 1.46, "bonded": "C to 1 Si; H to 1 Si"}, "after": {"eV_against_the_top_on_the_structures_mesh": -0.43, "parting_C5–H6_Å": 2.59, "bonded": "C to 1 Si; H to 1 Si"}}, "at_the_top": {"bonds_to_the_slab_Å": {"C1–Si(s)": [1.98], "H6–Si(s)": [1.66]}, "own_bonds_Å": {"C1–C3": 1.48, "C3–C5": 1.41, "C5–C8": 1.52, "C1–C11": 1.54, "C8–C11": 1.54}, "bader_charge_e": -0.77, "bader_charges_e": {"C1": -0.54, "C3": -0.09, "C5": -0.05, "C8": 0.03, "C11": 0.05}, "work_function_eV": {"clean": 4.92, "with_it": 4.23}, "largest_move_of_a_slab_atom_Å": 0.26, "wavenumbers_cm-1": "799i 57 92 123 161 242 296 459 538 645 690 722 793 851 882 905 917 947 989 1014 1036 1057 1143 1169 1211 1251 1261 1277 1314 1401 1434 1453 2771 2932 2963 2978 2990 3054 3113", "structure_Å": "C1 0.00 0.00 1.96; H2 0.04 1.09 2.13; C3 -1.33 -0.61 2.18; H4 -2.26 -0.05 2.20; C5 -1.19 -1.96 2.56; H6 -1.33 -2.74 1.34; H7 -1.99 -2.49 3.07; C8 0.28 -2.22 2.89; H9 0.75 -2.86 2.10; H10 0.41 -2.75 3.84; C11 0.93 -0.82 2.87; H12 1.98 -0.84 2.54; H13 0.91 -0.38 3.88; Si(s) 0.51 -0.15 0.05; Si(s) -1.02 -3.16 -0.25"}}, "notes": ["No barrier was sought between the gas and its adsorbed state."], "run_times": ["a search for a fragment's poses with the learned potential PET-MAD (103 atoms): 805 s on 16 vCPUs (AMD EPYC).", "a search for a step's saddles with the learned potential PET-MAD (103 atoms): 1,320 s on 16 vCPUs (AMD EPYC).", "rev-vdW-DF2 search for a saddle and its ends in our DFT code, with the learned potential PET-MAD choosing the steps (103 atoms): 1,280 s on 16 vCPUs (AMD EPYC).", "rev-vdW-DF2 relaxation of a slab in our DFT code (90 atoms): 40 s on 16 vCPUs (AMD EPYC).", "rev-vdW-DF2 single point on a slab in our DFT code, with a search for lower electronic states, 3 runs (90 to 103 atoms): 27 to 257 s each on 16 vCPUs (AMD EPYC).", "r²SCAN+rVV10 single point on a slab in our DFT code, with a search for lower electronic states, 2 runs (90 to 103 atoms): 126 to 221 s each on 16 vCPUs (AMD EPYC).", "optB88-vdW single point on a slab in our DFT code, with a search for lower electronic states, 2 runs (90 to 103 atoms): 44 to 71 s each on 16 vCPUs (AMD EPYC).", "RPBE single point on a slab in our DFT code, with a search for lower electronic states, 2 runs (90 to 103 atoms): 29 to 60 s each on 16 vCPUs (AMD EPYC).", "searches for saddles and their ends with a learned potential, and not DFT (103 atoms): 13 s on one shared H100.", "rev-vdW-DF2 force constants of an adsorbate by finite differences in our DFT code, 3 runs (103 atoms): 516 to 650 s each on 16 vCPUs (AMD EPYC)."]}